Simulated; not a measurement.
{"formula": "LuZnPO", "space_group": "R-3m", "property": "lattice thermal conductivity", "of": {"temperature_K": 300}, "method": {"name": "the phonons' Boltzmann equation with three-phonon, four-phonon and isotope scattering, and wave-like tunnelling between branches, on forces from r²SCAN", "program": "The DFT code, phono3py 4.13 and FourPhonon 1.3, with our own scripts for the force constants", "known_error": "In our test of r²SCAN near 300 K on 44 crystals that are bonded in three dimensions, it lay typically 13% above single crystals' measured values and 50% above polycrystals', and one in ten was off by a factor of 2."}, "notes": ["The crystal is taken as perfectly ordered, and any mixing of its elements on one kind of site, as in a solid solution, would usually lower the conductivity, and greatly if their masses differ widely.", "The conductivity is a mean over directions, for the perfect lattice as it is at 0 K, whether or not that survives to this temperature.", "The force constants were fitted to the forces in 108 randomly displaced supercells, with Born charges found by perturbation theory with r²SCAN.", "The strongest bonds set the cubic forces' share, which says little of a loosely held atom.", "The carriers' medians are weighted by the heat that each mode carries, and that of the free path needn't be the product of the other two. These medians follow whichever modes still carry the heat, so more scattering can raise them.", "Branches are counted from the lowest at each wavevector.", "The phonons' mesh has 1,521 wavevectors, and a listed mode's share of the heat is that of all its equivalent wavevectors together. The modes nearest Γ also stand for the longer waves that the mesh misses, so their shares, and those of the lowest frequencies, depend on the mesh.", "Tunnelling between branches is in the conductivity, and is left out of the shares of the heat and of the medians.", "Wavevectors q are in the reciprocal axes of the conventional cell.", "The remaining notes are on the crystal's structure and ground state.", "The gap in r²SCAN is typically 20 to 30% too narrow, by our tests."], "caution": "Some of these results are doubtful; see the notes after them.", "structure": {"cell": {"a": 3.821, "c": 29.855}, "sites": [["Lu", "6c", 0, 0, 0.1209], ["Zn", "6c", 0, 0, 0.3039], ["P", "6c", 0, 0, 0.3892], ["O", "6c", 0, 0, 0.1944]], "relaxed_in": "r²SCAN", "starting_structure": "a calculated one, made by putting other elements into a structure from the Materials Project or the Crystallography Open Database and relaxing it with the learned potential PET-OMat"}, "values": {"conductivity_W_per_m_K": 6.3, "conductivity_by_axis_W_per_m_K": {"a": 7.4, "b": 7.4, "c": 4.2}, "isotopically_pure_conductivity_W_per_m_K": 6.4, "conductivity_in_100_nm_grains_W_per_m_K": 3.9, "conductivity_by_axis_within_one_100_nm_grain_W_per_m_K": {"a": 4.8, "b": 4.8, "c": 2.2}, "frequency_below_which_heat_is_carried_in_100_nm_grains_cm-1": {"50%": 75, "90%": 141}, "percent_of_heat_by_the_lowest_three_branches_in_100_nm_grains": 63, "lattice_thermal_diffusivity_mm2_per_s": 2.7, "isochoric_heat_capacity_MJ_per_m3_K": 2.3, "heat_carriers": {"median_free_path_nm": 44, "median_speed_km_per_s": 2.4, "median_lifetime_ps": 18, "percent_of_heat_capacity_that_carries_half_the_heat": 0.9}, "frequency_below_which_heat_is_carried_cm-1": {"50%": 52, "90%": 121}, "percent_of_heat_by_frequency_cm-1": {"0 to 20": 5, "20 to 40": 30, "40 to 60": 20, "60 to 80": 15, "80 to 100": 13, "100 to 120": 7, "120 to 140": 4, "140 to 160": 2, "over 160": 4}, "percent_of_heat_by_branch": {"1": 25, "2": 25, "3": 25, "4": 5, "5": 4, "6": 2, "7 to 24": 14}, "modes_that_carry_the_most_heat": [{"branch": 3, "at": "q = (1/13, 0, 0)", "equivalent_wavevectors": 6, "frequency_cm-1": 39, "speed_km_per_s": 4.8, "lifetime_ps": 53, "percent_of_heat": 5.6}, {"branch": 3, "at": "q = (0, 1/13, 1/3)", "equivalent_wavevectors": 6, "frequency_cm-1": 43, "speed_km_per_s": 4.7, "lifetime_ps": 47, "percent_of_heat": 3.9}, {"branch": 2, "at": "q = (1/13, 0, 0)", "equivalent_wavevectors": 6, "frequency_cm-1": 21, "speed_km_per_s": 2.6, "lifetime_ps": 110, "percent_of_heat": 3.4}, {"branch": 1, "at": "q = (1/13, 0, 1/3)", "equivalent_wavevectors": 6, "frequency_cm-1": 24, "speed_km_per_s": 2.7, "lifetime_ps": 120, "percent_of_heat": 3.3}, {"branch": 3, "at": "q = (1/13, 0, 1/3)", "equivalent_wavevectors": 6, "frequency_cm-1": 41, "speed_km_per_s": 4.4, "lifetime_ps": 33, "percent_of_heat": 2.4}, {"branch": 3, "at": "q = (0, 0, 1/3)", "equivalent_wavevectors": 2, "frequency_cm-1": 19, "speed_km_per_s": 5.1, "lifetime_ps": 140, "percent_of_heat": 2.2}, {"branch": 2, "at": "q = (1/13, 0, 1/3)", "equivalent_wavevectors": 6, "frequency_cm-1": 26, "speed_km_per_s": 2.9, "lifetime_ps": 63, "percent_of_heat": 2.0}, {"branch": 1, "at": "q = (1/13, 0, 0)", "equivalent_wavevectors": 6, "frequency_cm-1": 21, "speed_km_per_s": 2.8, "lifetime_ps": 58, "percent_of_heat": 2.0}], "heat_capacity_weighted_anharmonic_linewidth_percent_of_frequency": 2.0, "cubic_forces_at_classical_thermal_displacements_percent_of_harmonic": 18, "four_phonon_percent_of_heat_carrying_phonons_scattering": 7, "tunnelling_percent_of_conductivity": 3}, "ground_state": {"method": "r²SCAN", "program": "dft", "energy_above_hull_meV_per_atom": 0, "magnetic_order": "none"}, "notes_on_the_results": {"notes": ["The conductivity would be 8% higher without four-phonon scattering, and unchanged in the relaxation-time approximation.", "Our own correction for the longest sound waves, which phono3py's mesh samples poorly, gives 11% of the conductivity.", "The grains' walls are taken to scatter every phonon. The conductivity in grains includes 0.18 W/(m K) of tunnelling, which was calculated again with the walls' scattering added to the modes' widths. The values by axis within one grain include tunnelling.", "By the fitted force constants, the lowest optical mode at Γ is 81 cm⁻¹, moving the atoms mostly perpendicular to c, with 55% of its kinetic energy on Lu, 31% on Zn and 13% on P; and the lowest mode of the waves that double the cell, at q = (0, 0, 3/2), is 35 cm⁻¹, moving the atoms mostly perpendicular to c, with 81% of its kinetic energy on Lu. Under 40 cm⁻¹ the fit can be off by tens of cm⁻¹, and can hide a weak instability. A mode can be low because its atoms are heavy, so these shares needn't show which atom is held most loosely.", "A separate calculation of its harmonic spectrum, by frozen waves, found no imaginary mode at its own wavevectors.", "The remaining notes are on the crystal's structure and ground state.", "Learned potentials relaxed some other structures of this formula and put them higher, and DFT didn't calculate them, so one may still be lower."]}, "run_times": {"this_property": ["Drawing of randomly displaced supercells: 1 s on 4 vCPUs (Intel Xeon).", "r²SCAN single point, 58 runs: from 17 s (24 atoms, 18 k-points) to 60 s (40 atoms, 10 k-points) on 4 vCPUs (Intel Xeon), summing to 36 min.", "r²SCAN single point, 54 runs: from 10 s (32 atoms, 18 k-points) to 34 s (40 atoms, 36 k-points) on 16 vCPUs (Intel Xeon), summing to 16 min.", "r²SCAN DFPT permittivity and Born charges with their ground state (8 atoms, 242 k-points, further k-points of its own for the field's response): 31 s on 16 vCPUs (Intel Xeon).", "phono3py and FourPhonon, phonon Boltzmann transport with three-phonon scattering and randomly sampled four-phonon processes, after a fit of force constants to given forces (8 atoms, 1,521 three-phonon q-points): 3.4 min on 16 vCPUs (AMD EPYC).", "Together these used 7.7 vCPU-hours."]}}